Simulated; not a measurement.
{"formula": "CoSbS", "space_group": "Pbca", "property": "dielectric response", "method": {"name": "r²SCAN perturbation theory, at 0 K", "program": "dft"}, "notes": ["In our tests on crystals that have gaps under 1.5 eV and no Pb or Bi, the electronic permittivity was up to 40% off.", "The indices and the reflectance, at normal incidence, hold well below the gap and above the vibrations, and the polarisability is by Clausius and Mossotti's relation. A single permittivity is a mean over directions, and the single index and the reflectance follow from the mean electronic permittivity. The principal indices are listed lowest first, and the birefringence is their spread.", "Tensors have x along a and y in the plane of a and b, and a Born tensor is that of the atom at its site's listed position, with a row for each direction of the field.", "The listed frequencies are harmonic, at Γ and transverse, with each degenerate set given once. Stability away from Γ wasn't calculated.", "The values leave out spin–orbit coupling."], "caution": "Some of these results are doubtful; see the notes after them.", "values": {"static_permittivity": 26.4, "electronic_permittivity": 21.0, "ionic_permittivity": 5.43, "refractive_index": 4.58, "principal_refractive_indices": [4.554, 4.568, 4.628], "birefringence": 0.074, "reflectance_below_the_gap": 0.412, "electronic_polarisability_Å3_per_formula_unit": 10.5, "static_permittivity_tensor": [[27.9, 0, 0], [0, 26.7, 0], [0, 0, 24.7]], "electronic_permittivity_tensor": [[21.4, 0, 0], [0, 20.9, 0], [0, 0, 20.7]], "born_charges_e": [{"site": "Co", "mean": -3.37, "tensor": [[-3.69, -0.3, 0.18], [-0.45, -3.14, -0.37], [-0.18, 0, -3.27]]}, {"site": "Sb", "mean": 3.17, "tensor": [[3.32, -0.56, 0.14], [-0.28, 3.44, 0.27], [-0.2, 0.42, 2.75]]}, {"site": "S", "mean": 0.2, "tensor": [[0.37, -0.31, -0.58], [-0.38, -0.3, -0.27], [-0.03, -0.19, 0.53]]}], "infrared_active_frequencies_cm-1": [89, 128, 131, 150, 170, 175, 192, 197, 206, 212, 228, 232, 238, 249, 249, 305, 312, 316, 337, 340, 341, 348, 361, 363], "permittivity_that_each_adds": [0.06, 0.08, 0.15, 0.03, 0.08, 0.47, 0.4, 0.01, 0.92, 1.19, 0.0, 0.79, 0.32, 0.14, 0.01, 0.05, 0.07, 0.18, 0.13, 0.08, 0.06, 0.05, 0.03, 0.13], "other_optical_frequencies_cm-1": [76, 84, 99, 115, 118, 123, 135, 136, 138, 139, 141, 148, 158, 163, 171, 195, 217, 221, 225, 228, 232, 233, 234, 242, 244, 246, 249, 262, 264, 270, 302, 305, 309, 310, 314, 314, 319, 329, 332, 334, 335, 339, 346, 360, 362], "highest_polar_longitudinal_frequency_cm-1": 367}, "structure": {"cell": {"a": 5.822, "b": 5.947, "c": 11.643}, "sites": [["Co", "8c", 0.0138, 0.166, 0.1155], ["Sb", "8c", 0.1195, 0.0499, 0.3201], ["S", "8c", 0.1319, 0.6883, 0.5652]], "relaxed_in": "r²SCAN", "starting_structure": "a measured one from the Crystallography Open Database"}, "ground_state": {"method": "r²SCAN", "program": "dft", "energy_above_hull_meV_per_atom": 0, "magnetic_order": "none"}, "notes_on_the_results": {"notes": ["The k-mesh may be coarse for the vibrations. It wasn't refined further, since a small error in their forces would change the static permittivity by under 4%.", "The least direct gap is only 0.67 eV in r²SCAN, whose gaps are usually too narrow, so the electronic permittivity and the figures that grow with it may be too large. In our tests r²SCAN's ε∞ was 7% above measurement in GaAs, but 29% in Cu₂O, whose band edge has d states.", "Of the 5.43 that the ions add to the mean permittivity, 1.19 comes from the vibration at 212 cm⁻¹ (kinetic energy 43% Co, 31% Sb and 26% S), 0.92 from that at 206 cm⁻¹ (42% Sb, 32% Co and 26% S) and 0.79 from that at 232 cm⁻¹ (54% Co, 32% Sb and 14% S). The lowest vibration that adds 0.1 or more is at 131 cm⁻¹ (89% Sb), and adds 0.15. The polar vibrations' mean frequency, weighted by what each adds and taken over inverse squares, is 210 cm⁻¹. That leaves out those under 128 cm⁻¹, which together add only 0.06.", "The lowest optical vibration's kinetic energy is 74% Sb and 18% Co, and the highest one's 77% S and 21% Co.", "The structure's symmetry forbids piezoelectricity.", "The remaining notes are on the crystal's structure and ground state.", "Without spin–orbit coupling, a narrow gap in r²SCAN of a compound of Sb, Te, Hg or Tl can be too wide as well as too narrow."], "on_the_method": {"known_error": "In our tests against measurements, in r²SCAN, electronic permittivities over 5, in transition metals' compounds, were typically 16% too high (12 crystals), and static ones from 20 to 40 were 16% off (20, mostly measured at room temperature)."}}, "run_times": {"this_property": ["r²SCAN DFPT Γ-point phonons, permittivity and Born charges with their ground state (24 atoms, 100 k-points, further k-points of its own for the field's response): 5.2 min on 16 vCPUs (Intel Xeon)."]}}